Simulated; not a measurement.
{"step": "a step that breaks N1–H286, O190–H287, Al192–O263, Al226–O260 and Al248–O254 and forms N1–H287, O190–Al192 and O254–H286, which the search gave in place of N–H + H on an anion → bare N + H₂, in a cell of charge +1", "site": "a dangling bond on N, backed by three Ga", "place": "1.0 Å into the GaN from interface 2, the N face, (000-1), of GaN under Al₂O₃", "stack": "Al₂O₃ on GaN(0001)", "model": "The clean cell has 285 atoms and is 11.5 × 11.5 Å in the plane. It repeats 13 Å of GaN and 11 Å of amorphous Al₂O₃, with no vacuum. The cell is a periodic stack of 13 Å of GaN(0001), at its own r²SCAN lattice in the plane, and 11 Å of amorphous Al₂O₃, of about 3.2 g/cm³. The channel's two faces have 14 Ga–O, 12 N–Al, 3 N–H and 1 Ga–H bonds. The film has just enough oxygen to close every shell. The learned potentials NEP89 and PET-MAD melted the film and cooled it over about 110 ps, with restraints that kept the faces' chosen bonds, the layers and a small dipole, and hindered its crystallising. It was chosen from several such quenches for a clean gap and a weak field in the channel, in r²SCAN. r²SCAN made and undid 24 defects in it, to let it settle, and relaxed its atoms and its period. A real interface has many local structures, and this is only one model. The disorder of so small a cell leaves a built-in field of about 0.9 V/nm in the film, in HSE06, which shifts its levels with depth. The Al₂O₃ has partly ordered, following the crystal, with its O in five planes, so it is no true glass, though its band edges are taken as the glass's.", "method": "Plane-wave PAW DFT in our DFT code, with waves that fade out about a cutoff of 510 eV and end at 561, the one k-point (¼, ¼, ¼) and 0.01 eV of Gaussian smearing. A model of springs sketched routes for this step, with its possible partners and the sides from which they meet. PET-MAD and another learned potential followed those, and proposed 8 routes. The meta-GGA r²SCAN took a single point at each one's top, and relaxed the ends of each, with all atoms free in a fixed lattice. It ran a climbing-image nudged elastic band of five inner images on 2 of them, and the one with about the lowest top is given, with a preference for the named bonds and for low ends. The screened hybrid HSE06 then relaxed that route's ends and band again. The values in the double range-separated hybrid HISS are single points on HSE06's structures. A charge's periodic images are removed by this study's own solution of Komsa and Pasquarello's model for layered dielectrics. A band edge is the bulk's in the same functional, lined up by the potential in its layer. Every functional's start, top and end were solved with a search for lower electronic states. This is one step at one site of one model, and another mechanism can be lower. The energies have no vibrations, tunnelling or temperature.", "known_errors": "Against 10 measured activation energies of H₂'s reaction with dangling bonds and of the H's loss, with zero-point terms, HSE06 was 0.35 eV off on average (16% of their size). That missed our marks, but beat predicting no change between like cases. The others' mean misses were: HISS 0.36 eV (17%), r²SCAN 0.39 eV (18%). At the Si and Ge of a channel, its barriers counted from H₂ in the gas were on average 0.33 eV too low (21%), and its energies to free an H atom 0.48 eV too high (18%). Some of the measured barriers count from H₂ dissolved in the oxide, which could move that first error by 0.1 eV (6%) either way. Those are all in Si, SiGe, SiC or SiO₂, and no other material's, passivant's or step's energy was checked. This stack's HSE06 barrier for holes from GaN into amorphous Al₂O₃, at its (0001) face, is 0.65 eV (60%) under the median of 5 laboratories' measurements, which span 1.4 eV. This stack's HSE06 barrier for holes from GaN into amorphous Al₂O₃, at its (000-1) face, is 0.56 eV (28%) under one laboratory's measurement. This stack's HSE06 barrier for electrons from GaN into amorphous Al₂O₃, at its (0001) face, is 0.40 eV (18%) under one laboratory's measurement. In 162 cases drawn at random, a wider search from another seed found a top over 0.1 eV lower in r²SCAN for 11, by up to 1.05 eV (65% of its barrier). In 124 cases, VASP's r²SCAN barrier on the same structures differed by 0.01 eV on average (0.9%). A site alone was relaxed once from the clean stack's structure, with no search for lower forms. ", "notes": ["The path was begun for the named step, so a more direct one between these ends can be much lower.", "In HSE06 and r²SCAN the step between the relaxed ends differs from its name, as O254–H286 also forms and H286–H287 is parted at both ends.", "In HSE06 and r²SCAN the path passes a well of at least 0.37 eV, so it is more than one step, and only one of its tops was climbed.", "In r²SCAN another route's start, with the reactants placed otherwise, lies 0.65 eV under this one's, so the barrier from there is that much higher."], "conventions": "The reaction energy is the end's less the start's. Each is this route's own local minimum, with the reactants or the products side by side, and their lowest form can lie well under it. Atoms keep their numbers in the clean stack, but for added ones and the site's own H, which follow those, and z runs across the layers. Each near atom is given in one periodic image, so a bond may cross the cell's edge. An IAO charge is an atom's charge in our DFT code's intrinsic atomic orbitals. This thin cell's gap is wider than the bulk's, so it can hold a carrier on atoms that it would leave in a thick layer.", "bonds_in_HSE06": {"broken": ["N1–H286", "O190–H287", "Al192–O263", "Al226–O260", "Al248–O254"], "formed": ["N1–H287", "O190–Al192", "O254–H286"]}, "barrier_eV": {"HSE06": 0.87, "HISS": 0.98, "r²SCAN": 0.79}, "reverse_barrier_eV": {"HSE06": 1.51, "HISS": 1.77, "r²SCAN": 1.43}, "reaction_energy_eV": {"HSE06": -0.64, "HISS": -0.79, "r²SCAN": -0.64}, "eV over the neutral dangling bond alone, H₂ in the gas and a hole at the valence edge of GaN": {"start": {"HSE06": -3.52, "HISS": -3.85, "r²SCAN": -2.72}, "top": {"HSE06": -2.65, "HISS": -2.87, "r²SCAN": -1.94}, "end": {"HSE06": -4.16, "HISS": -4.64, "r²SCAN": -3.36}}, "agreement_of_the_functionals": {"spread_of_the_barrier": "0.19 eV, or 22% of HSE06's barrier", "all_give_the_reaction_energy_one_sign": true}, "paths": {"HSE06": {"distance_along_it_angstrom": [0.0, 0.76, 1.77, 3.07, 4.29, 5.35, 6.6], "uncorrected_energy_eV": [0.0, 0.88, 0.3, 0.19, 0.56, -0.43, -0.66], "lengths_angstrom": {"N1–H286": [1.02, 1.02, 1.02, 1.03, 1.18, 2.39, 3.5], "N1–H287": [2.2, 1.32, 1.03, 1.02, 1.02, 1.02, 1.02], "O190–Al192": [2.44, 2.5, 1.99, 1.97, 1.99, 2.0, 1.98], "O190–H287": [0.97, 1.27, 1.96, 2.65, 2.76, 2.81, 2.92], "Al192–O263": [2.03, 2.09, 2.63, 2.66, 2.89, 2.91, 3.03], "Al226–O260": [2.12, 2.21, 2.37, 2.37, 2.46, 2.53, 2.58], "Al248–O254": [1.98, 1.97, 1.97, 2.0, 2.88, 2.77, 2.95], "O254–H286": [2.7, 2.63, 2.62, 2.02, 1.39, 0.96, 0.99], "H286–H287": [1.75, 1.63, 1.54, 1.56, 1.6, 1.78, 2.63]}}, "r²SCAN": {"distance_along_it_angstrom": [0.0, 0.76, 1.77, 3.0, 4.16, 5.25, 6.44], "uncorrected_energy_eV": [0.0, 0.8, 0.22, 0.13, 0.5, -0.45, -0.65], "lengths_angstrom": {"N1–H286": [1.02, 1.02, 1.02, 1.03, 1.19, 2.44, 3.49], "N1–H287": [2.22, 1.33, 1.03, 1.02, 1.02, 1.02, 1.02], "O190–Al192": [2.4, 2.48, 2.0, 1.98, 1.99, 1.99, 1.98], "O190–H287": [0.97, 1.28, 1.98, 2.61, 2.75, 2.8, 2.91], "Al192–O263": [2.04, 2.1, 2.65, 2.66, 2.9, 2.91, 3.03], "Al226–O260": [2.12, 2.19, 2.38, 2.37, 2.46, 2.53, 2.57], "Al248–O254": [1.98, 1.97, 1.99, 2.01, 2.86, 2.75, 2.94], "O254–H286": [2.69, 2.62, 2.63, 2.03, 1.4, 0.96, 0.99], "H286–H287": [1.74, 1.63, 1.55, 1.56, 1.61, 1.79, 2.61]}}}, "hydrogen's_vibrations_in_r²SCAN": {"moving_atoms_with_all_others_held": ["H286", "H287"], "harmonic_modes_per_cm": {"start": [514, 766, 1028, 1066, 3286, 3510], "top": ["1116i", 672, 840, 1401, 1479, 3302], "end": [795, 921, 941, 1148, 3067, 3345]}, "zero_point_energy_to_add_eV": {"barrier": {"H": -0.153, "D": -0.109}, "reverse_barrier": {"H": -0.156, "D": -0.111}, "reaction_energy": {"H": 0.003, "D": 0.002}}}, "rates": {"about": "Estimates as (kT/h) exp(−barrier/kT), with any zero-point term above, and with no entropy or tunnelling. They are for atoms that already lie as at that end, so the supply of a reactant isn't in them. A barrier under 0.15 eV has none, nor has a path with no top between its ends, or an end that is held or that lies over a dip. The isotope ratio is from the harmonic partition functions of the modes above. An error of 0.1 eV is a factor of 18 at 125 °C, and of 6 at 400 °C.", "forward at 125 °C": {"log10_per_second": {"HSE06": 3.8, "HISS": 2.5, "r²SCAN": 4.9}, "spread_in_decades": 2.4, "rate_over_that_with_D_for_every_moving_H": 4.1}, "forward at 400 °C": {"log10_per_second": {"HSE06": 7.8, "HISS": 7.0, "r²SCAN": 8.4}, "spread_in_decades": 1.4, "rate_over_that_with_D_for_every_moving_H": 2.5}, "reverse at 125 °C": {"log10_per_second": {"HSE06": -4.2, "HISS": -7.5, "r²SCAN": -3.2}, "spread_in_decades": 4.3, "rate_over_that_with_D_for_every_moving_H": 3.9}, "reverse at 400 °C": {"log10_per_second": {"HSE06": 3.0, "HISS": 1.1, "r²SCAN": 3.6}, "spread_in_decades": 2.5, "rate_over_that_with_D_for_every_moving_H": 2.3}}, "electrons_in_HSE06": {"gap of GaN, eV": 3.21, "start": {"iao_charges": {"H286": 0.28, "H287": 0.39, "N1": -0.82, "O190": -0.73}}, "top": {"iao_charges": {"H286": 0.3, "H287": 0.34, "N1": -0.82, "O190": -0.82}}, "end": {"iao_charges": {"H286": 0.37, "H287": 0.3, "N1": -0.82, "O190": -0.89}}}, "ends_in_HSE06": {"start": [{"atom": "H286", "bonds_angstrom": {"N1": 1.02}}, {"atom": "H287", "bonds_angstrom": {"O190": 0.969}}, {"atom": "N1", "bonds_angstrom": {"H286": 1.02, "Ga17": 1.974, "Ga16": 1.988, "Ga28": 1.99}, "bond_angles_degrees": [97.4, 110.0, 111.4, 112.0, 112.4, 112.8]}, {"atom": "O190", "bonds_angstrom": {"H287": 0.969, "Al223": 1.868, "Al226": 1.896}, "bond_angles_degrees": [100.6, 103.1, 128.9]}], "end": [{"atom": "H286", "bonds_angstrom": {"O254": 0.987}}, {"atom": "H287", "bonds_angstrom": {"N1": 1.017}}, {"atom": "N1", "bonds_angstrom": {"H287": 1.017, "Ga17": 1.953, "Ga16": 1.963, "Ga28": 1.967}, "bond_angles_degrees": [106.2, 106.7, 106.9, 111.3, 112.1, 113.3]}, {"atom": "O190", "bonds_angstrom": {"Al226": 1.769, "Al223": 1.784, "Al192": 1.985}, "bond_angles_degrees": [109.1, 113.9, 128.8]}]}, "near_atoms_in_HSE06_angstrom": {"start": {"H287": [0.01, 0.18, -0.43], "O190": [0.25, 0.87, -1.07], "N1": [-0.28, -1.17, 1.28], "H286": [-0.33, -1.38, 0.28], "Al223": [2.07, 1.16, -0.73], "Al226": [-1.2, 2.07, -0.83], "Ga17": [1.55, -0.67, 1.81], "Ga28": [-1.62, 0.17, 1.86], "N13": [-1.13, 1.92, 1.13], "N3": [1.94, 1.14, 1.16], "O285": [-2.84, 1.36, -1.0], "O210": [-2.43, -1.84, -1.15], "O243": [3.17, -0.22, -1.07], "O254": [1.27, -2.73, -1.43], "O277": [-1.3, -0.26, -3.13], "Al192": [0.14, 0.72, -3.49], "Al188": [2.87, -2.05, -0.87], "Ga16": [-0.69, -3.0, 1.94], "O172": [1.87, 1.18, -3.04], "O260": [-0.97, 2.33, -2.93], "Al244": [-1.95, -1.99, -2.89], "O245": [2.74, 2.7, -1.25], "O264": [-0.96, 3.86, -1.0], "N32": [1.49, -0.65, 3.77], "N43": [-1.59, 0.12, 3.8], "Al248": [1.23, -2.46, -3.39], "O193": [-0.49, -2.88, -3.27], "N5": [0.62, -4.23, 1.15], "Al220": [0.62, -4.34, -0.78], "O263": [1.0, -0.91, -4.33], "O221": [3.05, -1.89, -3.02]}, "top, those over 0.1 Å from the start": {"H287": [0.0, 0.0, 0.0], "O190": [0.22, 0.82, -0.95], "N1": [-0.21, -0.88, 0.96], "H286": [-0.39, -1.57, 0.23], "Ga16": [-0.72, -3.11, 1.95]}, "end, those over 0.1 Å from the start": {"H287": [-0.31, -1.22, 0.33], "O190": [0.25, 1.16, -1.29], "H286": [0.55, -2.53, -1.79], "Al223": [1.94, 1.16, -0.73], "Al226": [-1.14, 2.02, -0.62], "N13": [-1.13, 1.9, 1.26], "O243": [3.09, -0.24, -1.13], "O254": [1.13, -2.76, -1.02], "O277": [-1.12, -0.28, -3.19], "Al192": [0.05, 1.05, -3.26], "O172": [1.89, 1.15, -3.19], "O260": [-1.04, 2.51, -3.14], "Al244": [-1.82, -1.95, -2.9], "Al248": [1.31, -2.57, -3.95], "O193": [-0.28, -2.88, -3.12], "N5": [0.62, -4.31, 1.24], "Al220": [0.61, -4.51, -0.66], "O263": [1.15, -1.23, -4.92], "O221": [2.87, -1.97, -3.01]}}, "other_routes_in_r²SCAN": ["Its top lies 0.30 eV over the given one's, and in it O254–H286 also forms and H286–H287 doesn't change as named."], "run_times": ["r²SCAN relaxation in our DFT code (285 atoms): 92 s on 16 vCPUs (AMD EPYC).", "r²SCAN single point with a search for lower states in our DFT code, 2 runs (284 to 285 atoms): 141 to 666 s each on 16 vCPUs (AMD EPYC, Intel Xeon).", "sketches of the reaction's routes from a model of springs: 6 s on 2 vCPUs (AMD EPYC).", "searches for saddles and their ends with a learned potential, and not DFT (286 atoms): 45 s on one shared H100.", "r²SCAN single point in our DFT code, 8 runs (286 atoms): 70 to 170 s each on 16 vCPUs (AMD EPYC, AMD EPYC 9755, Intel Xeon).", "r²SCAN relaxation of a reaction's end in our DFT code, 9 runs (284 to 286 atoms): 113 to 512 s each on 16 vCPUs (AMD EPYC, AMD EPYC 9755, Intel Xeon, Intel Xeon 6975P-C).", "search of the reaction's routes with the learned potential PET-MAD (286 atoms): 1,390 s on 16 vCPUs (AMD EPYC).", "r²SCAN relaxation of a reaction's end in our DFT code, 8 runs (286 atoms): 10 to 23 s each on one H100.", "r²SCAN elastic band in our DFT code, 2 runs (286 atoms): 47 to 58 s each on one H100.", "r²SCAN single point with a search for lower states in our DFT code, 3 runs (286 atoms): 13 to 15 s each on one H100.", "HSE06 relaxation in our DFT code (285 atoms): 342 s on 16 vCPUs (AMD EPYC).", "HSE06 single point with a search for lower states in our DFT code (285 atoms): 611 s on 32 vCPUs (AMD EPYC).", "HSE06 relaxation of a reaction's end in our DFT code, 2 runs (286 atoms): 15 to 17 s each on one H100.", "HSE06 elastic band in our DFT code (286 atoms): 128 s on one H100.", "HSE06 single point with a search for lower states in our DFT code, 3 runs (286 atoms): 38 to 40 s each on one H100.", "HSE06 relaxation of a reaction's end in our DFT code (284 atoms): 22 s on one H200.", "HSE06 single point with a search for lower states in our DFT code (284 atoms): 41 s on one H200.", "HISS single point with a search for lower states in our DFT code, 3 runs (286 atoms): 53 to 62 s each on one H100.", "HISS single point with a search for lower states in our DFT code (285 atoms): 607 s on 32 vCPUs (AMD EPYC).", "HISS single point with a search for lower states in our DFT code (284 atoms): 71 s on one H200.", "r²SCAN displacements of hydrogen in our DFT code, 3 runs (286 atoms): 337 to 1,903 s each on 16 vCPUs (AMD EPYC, Intel Xeon)."]}